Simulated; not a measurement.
{"formula": "NaBaB5O9", "space_group": "P2_1/c", "property": "band gap under pressure", "method": {"name": "r²SCAN, from cells of slightly less and more volume with the shape and atoms relaxed, at 0 K", "program": "dft", "known_error": "In our tests of r²SCAN on nine mostly stiff crystals without moments, the gap's dE/d ln V was on average 1.0 eV from the measured one and its dE/dP 7 meV per GPa, though a soft crystal's error per GPa can be many times that."}, "notes": ["The remaining notes are on the crystal's structure and ground state.", "The gap in r²SCAN is typically 20 to 30% too narrow, by our tests."], "caution": "Some of these results are doubtful; see the notes after them.", "values": {"gap_slope_with_pressure_meV_per_GPa": 137, "gap_slope_with_log_volume_eV": -4.17, "least_direct_gap_slope_with_log_volume_eV": null, "hydrostatic_bulk_modulus_GPa": 30.3}, "structure": {"cell": {"a": 6.592, "b": 13.967, "c": 8.42, "beta": 105.07}, "sites": [["Na", "4e", 0.0417, 0.0812, 0.3578], ["Ba", "4e", 0.4151, 0.7154, 0.4431], ["B", "4e", 0.0354, 0.1507, 0.8467], ["B", "4e", 0.0707, 0.2486, 0.6072], ["B", "4e", 0.3092, 0.5554, 0.7543], ["B", "4e", 0.3169, 0.1128, 0.711], ["B", "4e", 0.3979, 0.5561, 0.1492], ["O", "4e", -0.0036, 0.1759, 0.0059], ["O", "4e", 0.0202, 0.7357, 0.7653], ["O", "4e", 0.1004, 0.5682, 0.722], ["O", "4e", 0.2265, 0.1885, 0.5856], ["O", "4e", 0.2518, 0.1258, 0.8597], ["O", "4e", 0.2594, 0.02, 0.6329], ["O", "4e", 0.3306, 0.6457, 0.1277], ["O", "4e", 0.3845, 0.036, 0.3001], ["O", "4e", 0.449, 0.6272, 0.7467]], "relaxed_in": "r²SCAN", "starting_structure": "a calculated one from the Materials Project"}, "ground_state": {"method": "r²SCAN", "program": "dft", "energy_above_hull_meV_per_atom": 0, "band_gap_eV": 5.6, "magnetic_order": "none"}, "notes_on_the_results": {"notes": ["With 2% less and more volume (steps of 0.02 in ln V), and the shape and atoms relaxed, the pressure changes by +0.61 and −0.60 GPa, which is a bulk modulus of 30.3 GPa. Each 1% of volume changes a by 0.10%, b by 0.44% and c by 0.47%, and the angles too.", "The r²SCAN gap changes by +85 meV when squeezed and by −82 meV when stretched, so dE/d ln V is −4.17 eV and dE/dP is 137.4 meV per GPa.", "The least direct gap changes by +85 meV when squeezed and by −73 meV when stretched. Those make no single slope. The squeezed side alone gives a dE/d ln V of −4.25 eV and the stretched side −3.67, and neither counts as a result."]}, "run_times": {"this_property": ["r²SCAN relaxation in a fixed cell, 7 runs (64 atoms, 60 k-points): from 71 s (3 steps) to 2.5 min (7 steps) on 16 vCPUs (Intel Xeon), summing to 15 min.", "r²SCAN single point with band energies, 3 runs (64 atoms, 12 k-points): from 12 s to 36 s (both of those: bands at 28 k-points) on 16 vCPUs, summing to 66 s.", "Together these used 4.2 vCPU-hours."]}}